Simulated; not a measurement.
{"formula": "Ti2MnPd9", "space_group": "P4/mmm", "property": "magnetic moments under pressure", "method": {"name": "r²SCAN, from cells of slightly less and more volume with the shape and atoms relaxed, at 0 K", "program": "dft", "known_error": "In our tests of r²SCAN on three strongly magnetic metals, the net moment's fall with pressure was within 12% of the measured one in two of them, but three times too small in YFe₂, and in 29 crystals whose d ln m/d ln V was 1 or more, another meta-GGA found no magnetic order in half, and typically differed by a factor of two in the rest."}, "notes": ["The remaining notes are on the crystal's structure and ground state.", "r²SCAN can give a metal moments that are too large, or that the real one lacks, and can choose the wrong order."], "values": {"log_moment_slope_with_log_volume": 0.21, "hydrostatic_bulk_modulus_GPa": 181}, "structure": {"cell": {"a": 3.896, "c": 11.707}, "sites": [["Ti", "2g", 0, 0, 0.3291], ["Mn", "1a", 0, 0, 0], ["Pd", "1c", 0.5, 0.5, 0], ["Pd", "2e", 0, 0.5, 0.5], ["Pd", "2h", 0.5, 0.5, 0.3358], ["Pd", "4i", 0, 0.5, 0.1712]], "relaxed_in": "r²SCAN", "starting_structure": "a calculated one from the Alexandria database"}, "ground_state": {"method": "r²SCAN", "program": "dft", "energy_above_hull_meV_per_atom": 0, "magnetic_order": "ferromagnetic"}, "notes_on_the_results": {"notes": ["With 2% less and more volume (steps of 0.02 in ln V), and the shape and atoms relaxed, in the same magnetic order, the pressure changes by +3.81 and −3.43 GPa, which is a bulk modulus of 181 GPa. Each 1% of volume changes a by 0.33% and c by 0.35%.", "The integral of the spin density's size, which is 0.43 μB per atom, changes by −0.43% when squeezed and by +0.41% when stretched, so d ln m/d ln V is 0.21. The net moment changes by −0.014 and +0.013 μB per formula unit."]}, "run_times": {"this_property": ["r²SCAN relaxation in a fixed cell, 5 runs (12 atoms, 486 k-points, spin-polarised): from 17 s (1 step) to 35 s (4 steps) on 16 vCPUs (Intel Xeon), summing to 2.1 min."]}}